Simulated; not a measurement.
{"formula": "Ho2Sn2O7", "space_group": "Fd-3m", "property": "orbital make-up of the electronic states", "method": {"name": "r²SCAN, with Löwdin's projections of the states", "program": "our DFT code", "known_error": "In our tests on 61 crystals, our DFT code and VASP agreed within 0.05 eV on a centre and 1 point on a share nine times in ten, but another choice of orbitals often changes a share by 10 to 60% of itself, and typically moves a centre by 0.1 eV, or by 0.3 for an early metal's d and 0.7 for a metal's p."}, "notes": ["Our DFT code projects the states on free atoms' orbitals, made orthogonal by Löwdin's method, and our own script averages over energy, so counts and shares are approximate.", "A shell's centre is the mean energy of the middle 80% of its filled states, over all its element's atoms, and its marks are the means around their 10% and 90% points. Its count includes its share of the bonds, so a formally empty shell has one too.", "What a shell has below the lowest energy that is counted, as in the 2s bands of N, O and F, is left out, so its count can be short.", "Energies are from the valence-band top, and states are counted down to −12 eV, or −17 for Sn 5s. A shell may have gaps between its marks, so its centre is a mean and needn't be a level. Weight in a distant band can pull a mark far out, and the centre too.", "The shares of the highest filled and the lowest empty state are means over any states that are degenerate with them. Those within 0.3 eV can differ, since a flatter band nearby can outweigh that state.", "The d shell of Ho is wide enough to take in part of the neighbours' states, so its weight in the filled states can be too high.", "These states are calculated without spin–orbit coupling, which would split Sn 5p.", "The remaining notes are on the crystal's structure and ground state.", "Ho is calculated as trivalent, with its 4f electrons held in the core, so their moment and levels are left out. Its PAW file is pslibrary's, regenerated with an added f projector that was set by agreement with VASP.", "The gap in r²SCAN is usually too narrow, but the 4f levels that are left out, above all Pr's and Tb's, can really lie inside a wide gap, and make the real one narrower still.", "The ground state's values with spin–orbit coupling are our DFT code's without it, plus the changes that VASP finds in r²SCAN, since our DFT code can't add it with our PAW files that hold 4f electrons in the core."], "caution": "Some of these results are doubtful; see the notes after them.", "structure": {"origin_choice": 2, "cell": {"a": 10.355}, "sites": [["Ho", "16c", 0, 0, 0], ["Sn", "16d", 0.5, 0.5, 0.5], ["O", "8a", 0.125, 0.125, 0.125], ["O", "48f", 0.4112, 0.125, 0.125]], "relaxed_in": "r²SCAN", "starting_structure": "a calculated one from the Materials Project"}, "values": {"filled_shells": {"Ho 5d": {"electrons_per_atom": 1.1, "centre_eV": -2.54, "lower_mark_eV": -4.2, "upper_mark_eV": -1.1}, "Sn 5s": {"electrons_per_atom": 0.6, "centre_eV": -6.19, "lower_mark_eV": -8.3, "upper_mark_eV": -3.9}, "Sn 5p": {"electrons_per_atom": 0.9, "centre_eV": -3.67, "lower_mark_eV": -5.1, "upper_mark_eV": -1.7}, "O 2p": {"electrons_per_atom": 5.0, "centre_eV": -2.13, "lower_mark_eV": -4.7, "upper_mark_eV": -0.6}}, "shares_within_0.3_eV_of_the_valence_band_top_percent": {"O 2p": 96, "Ho 5d": 1, "the rest": 3}, "shares_within_0.3_eV_of_the_conduction_band_bottom_percent": {"Sn 5s": 33, "O 2p": 17, "Ho 5d": 1, "Sn 5p": 1, "the rest": 48}, "shares_of_the_highest_filled_state_percent": {"O 2p": 96, "Ho 5d": 1, "the rest": 2}, "shares_of_the_lowest_empty_state_percent": {"Sn 5s": 33, "O 2p": 13, "Ho 5d": 1, "the rest": 53}}, "ground_state": {"method": "r²SCAN", "program": "our DFT code", "energy_above_hull_meV_per_atom": 0, "magnetic_order_without_4f_moments": "none"}, "notes_on_the_results": {"notes": ["The rest of the states lies in shells that aren't named, such as most elements' outer s, or in no orbital, as between the atoms. At the conduction-band bottom it is so large that the named shells are a poor description. Most metals' empty p shells aren't projected on, so their neighbours' counts and shares take in part of that weight."]}, "run_times": {"this_property": ["Our DFT code, r²SCAN single point with density of states (22 atoms, 5×5×5 k-mesh, 10×10×10 k-mesh for the density of states): 22 s on 16 vCPUs (AMD EPYC)."]}}